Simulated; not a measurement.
{"formula": "Ni2GaS3", "space_group": "Cc", "property": "infrared spectrum", "method": {"name": "r²SCAN+U (U = 2.4 eV on Ni), from the harmonic vibrations at Γ and the Born charges, with those charges from Berry phases, and with the electronic permittivity in PBEsol+U (U = 6.2 eV on Ni)", "program": "dft", "known_error": "In our tests of r²SCAN on 200 measured infrared and Raman lines of 41 crystals, half of the frequencies were within 1.6% and nine in ten within 7%, soft ones worst, but no intensity was compared with a measurement; none of those tests was on a magnet or was in r²SCAN+U."}, "notes": ["By symmetry, the optical modes are 16A′ + 17A″, seen in both Raman and infrared spectra.", "Only a few kinds of bond are examined in naming a mode's motion, so it may also stretch others.", "The lines are at their harmonic, transverse frequencies. Stability away from Γ wasn't calculated. Intensities are areas, averaged over directions and for a mole of the formula as it's written. A relative one has the largest as 100. Brackets give the direction of the field that is absorbed. Only the main shares of the kinetic energy are given.", "HSE06, or a U, can also open a gap in a crystal that is really a metal, and an insulator's response then doesn't apply to it.", "The remaining notes are on the crystal's structure and ground state.", "r²SCAN can give a metal moments that are too large, or that the real one lacks, and can choose the wrong order."], "caution": "Some of these results are doubtful; see the notes after them.", "structure": {"cell": {"a": 6.444, "b": 11.017, "c": 6.396, "beta": 110.64}, "sites": [["Ni", "4a", 0.0186, 0.0814, 0.035], ["Ni", "4a", 0, 0.2407, 0.5], ["Ga", "4a", 0.024, 0.4131, 0.0195], ["S", "4a", 0.3941, 0.0878, 0.1319], ["S", "4a", 0.374, 0.2519, 0.6261], ["S", "4a", 0.4006, 0.4166, 0.1614]], "relaxed_in": "r²SCAN", "starting_structure": "a calculated one from the Open Quantum Materials Database"}, "values": {"infrared_active_lines": 33, "strongest_line_cm-1": 340, "its_intensity_km_per_mol": 230, "total_intensity_km_per_mol": 1193, "highest_polar_longitudinal_frequency_cm-1": 385, "lines": [{"frequency_cm-1": 70, "symmetry": "A′ (⊥ b)", "relative_intensity": 0, "raman_active": true, "kinetic_energy": "Ni 56%, S 28%, Ga 16%"}, {"frequency_cm-1": 74, "symmetry": "A″ (∥ b)", "relative_intensity": 0, "raman_active": true, "kinetic_energy": "Ni 50%, S 30%, Ga 20%"}, {"frequency_cm-1": 89, "symmetry": "A″ (∥ b)", "relative_intensity": 0, "raman_active": true, "kinetic_energy": "Ni 67%, S 26%"}, {"frequency_cm-1": 101, "symmetry": "A″ (∥ b)", "relative_intensity": 0, "raman_active": true, "kinetic_energy": "Ni 56%, Ga 25%, S 20%"}, {"frequency_cm-1": 101, "symmetry": "A′ (⊥ b)", "relative_intensity": 2, "raman_active": true, "kinetic_energy": "Ni 55%, S 23%, Ga 22%"}, {"frequency_cm-1": 108, "symmetry": "A′ (⊥ b)", "relative_intensity": 4, "raman_active": true, "kinetic_energy": "Ni 57%, Ga 22%, S 21%"}, {"frequency_cm-1": 119, "symmetry": "A″ (∥ b)", "relative_intensity": 4, "raman_active": true, "kinetic_energy": "Ni 63%, Ga 21%, S 15%"}, {"frequency_cm-1": 119, "symmetry": "A′ (⊥ b)", "relative_intensity": 8, "raman_active": true, "kinetic_energy": "Ni 66%, S 17%, Ga 17%"}, {"frequency_cm-1": 125, "symmetry": "A′ (⊥ b)", "relative_intensity": 0, "raman_active": true, "kinetic_energy": "Ni 44%, Ga 41%"}, {"frequency_cm-1": 128, "symmetry": "A″ (∥ b)", "relative_intensity": 0, "raman_active": true, "kinetic_energy": "Ni 44%, Ga 40%, S 16%"}, {"frequency_cm-1": 184, "symmetry": "A′ (⊥ b)", "relative_intensity": 4, "raman_active": true, "kinetic_energy": "Ni 60%, Ga 34%"}, {"frequency_cm-1": 188, "symmetry": "A″ (∥ b)", "relative_intensity": 2, "raman_active": true, "kinetic_energy": "Ni 59%, Ga 34%"}, {"frequency_cm-1": 192, "symmetry": "A″ (∥ b)", "relative_intensity": 4, "raman_active": true, "kinetic_energy": "Ni 75%, Ga 21%"}, {"frequency_cm-1": 195, "symmetry": "A′ (⊥ b)", "relative_intensity": 1, "raman_active": true, "kinetic_energy": "Ni 68%, Ga 26%"}, {"frequency_cm-1": 199, "symmetry": "A″ (∥ b)", "relative_intensity": 3, "raman_active": true, "kinetic_energy": "Ni 51%, Ga 38%"}, {"frequency_cm-1": 277, "symmetry": "A′ (⊥ b)", "relative_intensity": 20, "raman_active": true, "kinetic_energy": "S 90%", "motion": "stretches Ni–S"}, {"frequency_cm-1": 277, "symmetry": "A″ (∥ b)", "relative_intensity": 3, "raman_active": true, "kinetic_energy": "S 84%", "motion": "stretches Ni–S"}, {"frequency_cm-1": 278, "symmetry": "A″ (∥ b)", "relative_intensity": 3, "raman_active": true, "kinetic_energy": "S 70%, Ni 25%", "motion": "stretches Ni–S"}, {"frequency_cm-1": 289, "symmetry": "A″ (∥ b)", "relative_intensity": 0, "raman_active": true, "kinetic_energy": "S 89%", "motion": "stretches Ni–S"}, {"frequency_cm-1": 291, "symmetry": "A′ (⊥ b)", "relative_intensity": 48, "raman_active": true, "kinetic_energy": "S 72%, Ni 22%", "motion": "stretches Ni–S"}, {"frequency_cm-1": 297, "symmetry": "A′ (⊥ b)", "relative_intensity": 11, "raman_active": true, "kinetic_energy": "S 74%, Ni 20%", "motion": "stretches Ni–S"}, {"frequency_cm-1": 307, "symmetry": "A′ (⊥ b)", "relative_intensity": 50, "raman_active": true, "kinetic_energy": "S 83%", "motion": "stretches Ga–S and Ni–S"}, {"frequency_cm-1": 314, "symmetry": "A′ (⊥ b)", "relative_intensity": 21, "raman_active": true, "kinetic_energy": "S 75%, Ni 24%", "motion": "stretches Ni–S"}, {"frequency_cm-1": 318, "symmetry": "A″ (∥ b)", "relative_intensity": 49, "raman_active": true, "kinetic_energy": "S 79%", "motion": "stretches Ni–S"}, {"frequency_cm-1": 330, "symmetry": "A″ (∥ b)", "relative_intensity": 2, "raman_active": true, "kinetic_energy": "S 91%", "motion": "stretches Ga–S"}, {"frequency_cm-1": 331, "symmetry": "A′ (⊥ b)", "relative_intensity": 69, "raman_active": true, "kinetic_energy": "S 79%, Ni 15%", "motion": "stretches Ni–S"}, {"frequency_cm-1": 336, "symmetry": "A′ (⊥ b)", "relative_intensity": 4, "raman_active": true, "kinetic_energy": "S 83%", "motion": "stretches Ni–S and Ga–S"}, {"frequency_cm-1": 340, "symmetry": "A″ (∥ b)", "relative_intensity": 100, "raman_active": true, "kinetic_energy": "S 76%, Ni 17%", "motion": "stretches Ni–S"}, {"frequency_cm-1": 345, "symmetry": "A″ (∥ b)", "relative_intensity": 0, "raman_active": true, "kinetic_energy": "S 84%", "motion": "stretches Ga–S and Ni–S"}, {"frequency_cm-1": 363, "symmetry": "A″ (∥ b)", "relative_intensity": 19, "raman_active": true, "kinetic_energy": "S 86%", "motion": "stretches Ga–S and Ni–S"}, {"frequency_cm-1": 365, "symmetry": "A′ (⊥ b)", "relative_intensity": 16, "raman_active": true, "kinetic_energy": "S 83%", "motion": "stretches Ga–S"}, {"frequency_cm-1": 374, "symmetry": "A″ (∥ b)", "relative_intensity": 0, "raman_active": true, "kinetic_energy": "S 77%, Ga 22%", "motion": "stretches Ga–S"}, {"frequency_cm-1": 375, "symmetry": "A′ (⊥ b)", "relative_intensity": 69, "raman_active": true, "kinetic_energy": "S 77%, Ga 22%", "motion": "stretches Ga–S"}]}, "ground_state": {"method": "r²SCAN", "program": "dft", "energy_above_hull_meV_per_atom": 48, "magnetic_order": "antiferromagnetic"}, "notes_on_the_results": {"notes": ["In r²SCAN the gap is under 0.3 eV, so the crystal was relaxed again in r²SCAN+U, with a U of 2.4 eV on Ni. These results are for that crystal, and the structure that is given is the one from which it began. The new cell is 4.1% larger, and its gap on the k-mesh is 0.76 eV. HSE06 gave no electronic permittivity. The response to a field didn't converge with the k-points of our usual mesh, and no finer one was run. So PBEsol stood in for HSE06, with a U of 6.2 eV on Ni. In our tests PBEsol+U's value was 8 to 34% above HSE06's in seven magnets, and 81% in one with a narrow gap, so it doesn't compare well with another crystal's in HSE06.", "The Born charges, as means over directions and each element's atoms, are 0.79 for Ni, 2.70 for Ga and −1.42 for S. A line's dipole needn't follow from the mean Born charges, since their principal values run from −0.52 to 2.38 for Ni and from −2.61 to −0.53 for S.", "The crystal has no gap in r²SCAN, and a separate run found one of 1.33 eV in HSE06.", "The remaining notes are on the crystal's structure and ground state.", "The ground state's bands, in r²SCAN, touch or overlap only slightly, and that functional can close a real gap."]}, "run_times": {"this_property": ["r²SCAN+U single point, 4 runs (12 atoms, spin-polarised): from 13 s (3×3×3 k-mesh, light settings) to 41 s (40 k-points) on 4 vCPUs (AMD EPYC), summing to 96 s.", "r²SCAN+U single point, 2 runs (12 atoms, 192 k-points, spin-polarised): 30 to 44 s each on 16 vCPUs (AMD EPYC).", "r²SCAN+U search for the lowest filling of the orbitals, 2 runs (12 atoms, 18 k-points, spin-polarised, light settings): 36 to 91 s each on 4 vCPUs (AMD EPYC).", "r²SCAN+U relaxation (12 atoms, 100 k-points, spin-polarised, 7 steps): 64 s on 16 vCPUs (AMD EPYC).", "r²SCAN+U single point with band energies, 2 runs (12 atoms, 192 k-points, spin-polarised): 41 s (bands at 86 k-points) and 73 s (bands at 323 k-points) on 16 vCPUs (AMD EPYC).", "r²SCAN+U finite-difference Γ-point phonons with their ground state (12 atoms, 192 k-points, spin-polarised): 42 min on 16 vCPUs (AMD EPYC).", "r²SCAN+U single point with Berry-phase polarisation, 37 runs (12 atoms, 6×6×6 k-mesh, spin-polarised): 42 to 62 s each on 16 vCPUs (AMD EPYC), summing to 30 min.", "HSE06 single point (12 atoms, 32 k-points, spin-polarised): 9.5 min on 16 vCPUs (AMD EPYC).", "HSE06 DFPT permittivity and Born charges with their ground state (12 atoms, 32 k-points, spin-polarised): 78 min on 32 vCPUs (AMD EPYC).", "PBEsol+U single point, 4 runs (12 atoms, spin-polarised): from 12 s (3×3×3 k-mesh, light settings) to 23 s (36 k-points) on 4 vCPUs (AMD EPYC), summing to 65 s.", "PBEsol+U single point (12 atoms, 192 k-points, spin-polarised): 34 s on 16 vCPUs (AMD EPYC).", "PBEsol+U search for the lowest filling of the orbitals, 2 runs (12 atoms, 18 k-points, spin-polarised, light settings): 19 to 57 s each on 4 vCPUs (AMD EPYC).", "PBEsol+U single point with band energies, 3 runs (12 atoms, 192 k-points, spin-polarised): from 26 s (bands at 45 k-points) to 65 s (bands at 319 k-points) on 16 vCPUs (AMD EPYC), summing to 2.0 min.", "PBEsol+U DFPT permittivity and Born charges with their ground state (12 atoms, 96 k-points, 768-point k-mesh for the field's response in a reduced basis, spin-polarised): 16 min on 32 vCPUs (AMD EPYC).", "Together these used 74 vCPU-hours."]}}